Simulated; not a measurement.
{"defect": "a vacancy of O", "place": "7.1 Å from the electrode's outer plane at interface 2, in the monoclinic HfO₂", "stack": "monoclinic HfO₂(010) between Mo(110) electrodes", "series": ["A vacancy of O (3-fold in the interior), in a stack of monoclinic HfO₂(010) between Mo(110) electrodes, by its depth"], "model": "The clean cell has 243 atoms and an area of 107 Å², with sides of 10.6 and 10.2 Å. It repeats the electrode and the oxide with no vacuum, so it's a shorted capacitor with two interfaces, whose outer planes of metal are 21.0 Å apart. The electrode is 5 atomic planes of bcc Mo(110). It's strained by +2.5% and −1.0% in the plane, to fit the oxide, which has r²SCAN's lattice. The oxide has its exact formula, with no further oxygen for the electrode. From interface 1 to 2, its planes of 8 cations have 8, 16, 16, 16, 16, 16, 16 and 8 O atoms before, between and after them. The learned potential PET-MAD annealed its faces from 2200 K, with springs that kept the electrode whole and the layers from mixing. r²SCAN took the lowest of 3 such stacks, tried 14 local disturbances on it (none of the last round lowered it by over 0.06 eV), and relaxed its atoms and period. It is one model, and a real interface has many structures.", "method": "Plane-wave PAW DFT, with waves that fade out about a cutoff of 510 eV and end at 561, a shifted 2×2×1 k-mesh and 0.2 eV of Gaussian smearing, extrapolated to none. The meta-GGA r²SCAN and the screened hybrid HSE06 each relaxed all the atoms, and the meta-GGA LAK is a single point on r²SCAN's structures. Each functional's last run had a search for lower electronic states, and a free spin unless a note says otherwise. A hybrid gives the oxide the widest gap of these, and is the least suited to the metal. The learned potential PET-MAD relaxed 9 starts at this site. r²SCAN relaxed 1 of the resulting forms and the unrelaxed site, and then the lowest with its ions moved as for a higher and a lower charge. HSE06 began from r²SCAN's lowest, from any near rival of another charge, from the unrelaxed site, and with those moves if a level lay near the Fermi level. Before r²SCAN's lowest form was chosen, another learned potential relaxed 64 distortions of the best so far, which gave no new form to try. The lattice is the clean stack's. Every formation energy includes r²SCAN's step to a 4×4×1 mesh, which is +0.00 eV. The oxide's band edges are its bulk's in the same functional, lined up by the potential at its inner atoms. The cell is neutral, so any charge on the defect comes from the electrodes, whose Fermi level sets it. Every value is for this cell's 9.4 × 10¹³ defects per cm², with no correction to a lone defect. Inside the oxide that density favours smaller charges, lowers a positive defect's levels and raises a negative one's. No value has vibrations or temperature.", "known_errors": "Against 10 measured barriers for electrons, in stacks with stoichiometric interfaces, HSE06 was 1.34 eV off on average (42% of their size), mostly too low. That failed our check, as it did no better between like cases than predicting no change. Against 8 measured barriers for electrons, in stacks with oxidised interfaces, HSE06 was 0.80 eV off on average (25% of their size), mostly too low. That failed our check, as it did no better between like cases than predicting no change. A defect's shift of the barrier had the measured sign in 9 of 9 cases in HSE06, as a median over sites, though 7 of those medians were under 0.1 eV. No formation energy or size of a shift was checked. Where this model's barriers differ from a real gate's, a defect inside the oxide can take another charge there, and its energy differs by about its charge times that. In r²SCAN, doubling the cell's area (at one k-point) lowered the formation energies of charged defects inside the oxide by 0.07 to 0.21 eV in HfO₂ (four cases, averaging 3.5% of their mean size) and by 0.4 to 0.5 eV in SiO₂ (three, 23%). It moved two in amorphous Al₂O₃ by −0.1 and +0.7 eV, the second of which had rebuilt the small cell's glass, and two at an interface by up to 0.06 eV. A harder search, from other random starts, agreed within 0.02 eV in 22 of 23 sampled cases, and lowered one O vacancy in a glass by 1.4 eV (23%). Both used only PET-MAD. Further starts from another learned potential lowered 5 of 50 cases by over 0.1 eV, by a median of 0.4 eV (19%) and up to 4.8, and the method says whether this case had those. No search annealed, so a lower form can still be missed, above all in a glass.", "conventions": "A formation energy exchanges atoms with O₂ molecules. Edges and peaks count from the Fermi level, and the near atoms' places from the defect, with z rising through the oxide from interface 1 to 2. The barrier runs from the Fermi level to the oxide's conduction edge, and HSE06's is for its own relaxed stack. The bands' shift fades towards a far electrode because the two are shorted. A peak is one in the density of Kohn–Sham states on the oxide's atoms near the defect, between −5 and +2.8 eV, and isn't a charge transition level. An orbital of both spins that lay wholly on those atoms would count as two states. The defect's charge state counts from the clean site, and is inferred from the count of electrons, the spin and the electrode's gain of Bader electrons, where those agree. Other charge states are given if they were found within 0.7 eV in r²SCAN, or 0.35 in HSE06. The electrode's gain is a tenth to four fifths of the charge, since the oxide's polarisation offsets part of it, and its outer layer can take part. The energy of moving this site's O atom elsewhere is the vacancy's formation energy plus that of the O in its new place, in a separate cell with r²SCAN's structure, so the two don't interact. A negative scavenging energy means that the electrode's interior would take it. An O that is added at the interface often takes another's site and pushes that one along it or into the oxide, so its energy depends on this model's structure.", "the_site_in_the_clean_stack_in_r²SCAN": [{"atom": "O189", "bonds_angstrom": ["Hf 2.02", "Hf 2.06", "Hf 2.15"], "bader_charge": -1.34}], "formation_energy_eV": {"HSE06": 6.53, "LAK": 6.72, "r²SCAN": 6.81}, "inferred_charge_state": {"HSE06": "0", "LAK": "0", "r²SCAN": "0"}, "other_charge_states_found_eV_higher": {"HSE06": {"+1": 0.18}, "LAK": {"+1": 0.2}, "r²SCAN": {"+1": 0.16}}, "scavenging_energies_eV": {"between the electrode's inner atoms": {"HSE06": 6.05, "LAK": 6.11, "r²SCAN": 6.04}}, "moving_its_O_to_the_nearer_interface_eV": {"HSE06": 1.81, "LAK": 1.79, "r²SCAN": 1.89}, "electron_barrier_of_the_clean_interface_eV": {"HSE06": 1.49, "LAK": 1.28, "r²SCAN": 1.14}, "agreement_of_the_functionals": {"formation_energy": "the same sign in all, with a spread of 0.28 eV, or 4% of its mean size"}, "relaxed_structure": {"HSE06": {"bonds_angstrom": {"Hf205": {"O213": 2.0, "O217": 2.14, "O200": 2.17, "O194": 2.17, "O199": 2.21, "O220": 2.37, "Hf181": 3.79}, "Hf181": {"O165": 2.04, "O177": 2.11, "O192": 2.16, "O197": 2.17, "O171": 2.18, "O174": 2.25, "Hf205": 3.79}, "Hf185": {"O201": 2.02, "O177": 2.03, "O199": 2.11, "O173": 2.13, "O169": 2.27, "O195": 2.32}}, "distances_across_the_vacancy_angstrom": {"Hf181–Hf185": {"now": 3.32, "clean": 3.33}, "Hf205–Hf185": {"now": 3.31, "clean": 3.39}, "Hf205–Hf181": {"now": 3.79, "clean": 3.9}}, "largest_move_of_a_host_atom_angstrom": {"within 5 Å": 0.09, "beyond": 0.04}, "near_atoms_angstrom": {"Hf205": [0.76, -0.96, 1.51], "Hf181": [-0.02, 1.77, -1.0], "Hf185": [-1.79, -1.01, -0.6], "O199": [-0.6, -2.36, 0.49], "O177": [-1.73, 0.72, -1.65], "O213": [0.86, 0.8, 2.47], "O165": [0.88, 0.71, -2.5], "O200": [2.63, 0.0, 0.96], "O201": [-2.66, -0.03, 0.93], "O169": [-0.42, -1.9, -2.17], "O197": [-1.37, 2.62, 0.47], "O192": [1.29, 2.67, 0.47], "O194": [2.04, -2.37, 0.47], "Hf183": [0.79, -3.26, -1.03], "O217": [-0.54, -1.84, 2.96], "O172": [2.23, -1.9, -2.05], "Hf209": [-2.57, 1.73, 1.99], "O171": [-1.25, 3.14, -2.15], "O174": [1.4, 3.16, -2.05], "O195": [-3.26, -2.42, 0.52], "O173": [-3.07, -1.91, -2.05], "O220": [2.1, -1.92, 3.22]}}, "r²SCAN": {"bonds_angstrom": {"Hf205": {"O213": 2.0, "O217": 2.14, "O200": 2.18, "O194": 2.18, "O199": 2.21, "O220": 2.35, "Hf181": 3.78}, "Hf181": {"O165": 2.04, "O177": 2.12, "O192": 2.16, "O197": 2.16, "O171": 2.18, "O174": 2.25, "Hf205": 3.78}, "Hf185": {"O201": 2.01, "O177": 2.03, "O199": 2.11, "O173": 2.13, "O169": 2.26, "O195": 2.32}}, "distances_across_the_vacancy_angstrom": {"Hf181–Hf185": {"now": 3.32, "clean": 3.34}, "Hf205–Hf185": {"now": 3.3, "clean": 3.38}, "Hf205–Hf181": {"now": 3.78, "clean": 3.89}}, "largest_move_of_a_host_atom_angstrom": {"within 5 Å": 0.09, "beyond": 0.05}}}, "other_minima_without_the_electronic_search": {"HSE06": [{"eV_higher": 0.18, "spin_in_the_oxide_muB": 1.0}], "r²SCAN": [{"eV_higher": 0.16, "spin_in_the_oxide_muB": 0.9}]}, "electrons": {"HSE06": {"oxide_edges_nearest_the_defect_in_the_clean_stack_eV": {"valence": -4.2, "conduction": 1.48}, "those_edges_as_the_layer_of_defects_shifts_them_eV": {"valence": -4.21, "conduction": 1.47}, "peaks_that_it_adds_in_that_gap": [{"eV": -0.9, "state": "filled", "states_on_the_near_atoms": 1.8, "mostly_on": ["Hf205", "Hf181", "Hf185"]}], "bader_electrons_gained_by_the_electrode": 0.01, "bader_charges": {"Hf205": 2.19, "Hf181": 2.45, "Hf185": 2.41}, "their_changes_from_the_clean_stack": {"Hf205": -0.57, "Hf181": -0.33, "Hf185": -0.36}, "spin_on_the_near_atoms_muB": 0.0, "shift_of_the_oxide's_bands_eV_by_distance_from_that_interface": {"4 Å": 0.0, "8 Å": -0.01, "12 Å": -0.01, "14 Å": -0.01, "17 Å": 0.0}}, "LAK": {"oxide_edges_nearest_the_defect_in_the_clean_stack_eV": {"valence": -3.53, "conduction": 1.27}, "those_edges_as_the_layer_of_defects_shifts_them_eV": {"valence": -3.54, "conduction": 1.26}, "peaks_that_it_adds_in_that_gap": [{"eV": -0.7, "state": "filled", "states_on_the_near_atoms": 1.8, "mostly_on": ["Hf205", "Hf181", "Hf185"]}], "bader_electrons_gained_by_the_electrode": 0.02, "bader_charges": {"Hf205": 2.15, "Hf181": 2.45, "Hf185": 2.44}, "their_changes_from_the_clean_stack": {"Hf205": -0.62, "Hf181": -0.33, "Hf185": -0.34}, "spin_on_the_near_atoms_muB": 0.0, "shift_of_the_oxide's_bands_eV_by_distance_from_that_interface": {"4 Å": 0.0, "8 Å": -0.01, "12 Å": -0.01, "14 Å": -0.01, "17 Å": -0.01}}, "r²SCAN": {"oxide_edges_nearest_the_defect_in_the_clean_stack_eV": {"valence": -3.45, "conduction": 1.13}, "those_edges_as_the_layer_of_defects_shifts_them_eV": {"valence": -3.46, "conduction": 1.12}, "peaks_that_it_adds_in_that_gap": [{"eV": -0.59, "state": "filled", "states_on_the_near_atoms": 1.8, "mostly_on": ["Hf205", "Hf181", "Hf185"]}], "bader_electrons_gained_by_the_electrode": 0.01, "bader_charges": {"Hf205": 2.16, "Hf181": 2.4, "Hf185": 2.38}, "their_changes_from_the_clean_stack": {"Hf205": -0.56, "Hf181": -0.33, "Hf185": -0.35}, "spin_on_the_near_atoms_muB": 0.0, "shift_of_the_oxide's_bands_eV_by_distance_from_that_interface": {"4 Å": 0.0, "8 Å": -0.01, "12 Å": -0.01, "14 Å": -0.01, "17 Å": -0.01}}}, "run_times": ["search of the defect's forms with the learned potential PET-MAD, 3 runs (242 to 244 atoms): 179 to 276 s each on 16 vCPUs (AMD EPYC, Intel Xeon).", "relaxation with r²SCAN, 18 runs (243 to 244 atoms): 127 to 1,139 s each on 16 vCPUs (AMD EPYC, Intel Xeon).", "single point with r²SCAN, 9 runs (242 to 244 atoms): 264 to 1,762 s each on 32 vCPUs (AMD EPYC, Intel Xeon).", "relaxation with r²SCAN, 4 runs (242 atoms): 504 to 2,073 s each on 32 vCPUs (AMD EPYC, Intel Xeon).", "relaxations with a learned potential, and not DFT, 3 runs (242 to 244 atoms): 8 to 13 s each on one shared H100.", "single point with HSE06, 6 runs (242 to 244 atoms): 206 to 272 s each on one H200.", "relaxation with HSE06 (243 atoms): 44 s on one H100.", "relaxation with HSE06, 4 runs (242 atoms): 57 to 133 s each on one H200.", "single point with LAK, 5 runs (242 to 244 atoms): 887 to 1,977 s each on 32 vCPUs (AMD EPYC, Intel Xeon).", "survey of an interstitial's places with the learned potential PET-MAD, 2 runs (244 atoms): 65 to 165 s each on 16 vCPUs (AMD EPYC, Intel Xeon).", "single point with PBEsol, 3 runs (243 to 244 atoms): 430 to 911 s each on 32 vCPUs (AMD EPYC)."]}